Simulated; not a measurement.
{"formula": "Sr2AlNbO6", "space_group": "Fm-3m", "property": "shifts of the vibrations at Γ with pressure", "method": {"name": "harmonic modes at Γ, from force constants by perturbation theory in r²SCAN, in cells with 2% less and more volume, with the shape and atoms relaxed", "program": "The DFT code, with our own scripts for the modes and their slopes", "known_error": "In our tests on 14 insulators without moments, half of 62 measured slopes, all under 10 cm⁻¹ per GPa, were met within 0.4, and nine in ten within 1.1."}, "notes": ["A Grüneisen parameter is −d ln ν/d ln V, and a slope is that times the frequency over the bulk modulus, both at zero pressure and 0 K.", "Under 50 cm⁻¹ neither a Grüneisen parameter nor a slope counts as a value, since a small error in the forces can change them much.", "In our tests, two codes' Grüneisen parameters differed by up to 0.15 for lines above 170 cm⁻¹, and mostly by up to 0.4 for those from 90 to 150, and none under 90 was compared. For a line near 90 cm⁻¹ that pressure softens fast, they were −5.9 and −4.4.", "Polar modes are taken at their transverse frequencies.", "The remaining notes are on the crystal's structure and ground state.", "In a wide-gap oxide of Ti, V, Nb, Ta, Mo or W, the gap in r²SCAN is typically 0 to 15% below the measured edge of absorption, by our tests."], "structure": {"cell": {"a": 7.788}, "sites": [["Sr", "8c", 0.25, 0.25, 0.25], ["Al", "4a", 0, 0, 0], ["Nb", "4b", 0.5, 0.5, 0.5], ["O", "24e", 0.2455, 0, 0]], "relaxed_in": "r²SCAN", "starting_structure": "a calculated one from the Materials Cloud three-dimensional crystals database, as copied in the data set Massive Atomic Diversity"}, "values": {"highest_mode_slope_cm-1_per_GPa": 6.3, "highest_mode_gruneisen_parameter": 1.38, "least_gruneisen_parameter_of_modes_from_50_cm-1": 0.7, "modes": [{"frequency_cm-1": 44, "symmetry": "T1g", "allowed_in": "neither Raman nor infrared", "gruneisen_parameter": null, "slope_cm-1_per_GPa": null, "kinetic_energy_and_motion": "O 100%"}, {"frequency_cm-1": 142, "symmetry": "T2g", "allowed_in": "Raman", "gruneisen_parameter": 2.3, "slope_cm-1_per_GPa": 1.8, "kinetic_energy_and_motion": "Sr 100%"}, {"frequency_cm-1": 151, "symmetry": "T1u", "allowed_in": "infrared", "gruneisen_parameter": 3.2, "slope_cm-1_per_GPa": 2.6, "kinetic_energy_and_motion": "Sr 54%, O 30%"}, {"frequency_cm-1": 285, "symmetry": "T2u", "allowed_in": "neither Raman nor infrared", "gruneisen_parameter": 0.7, "slope_cm-1_per_GPa": 1.1, "kinetic_energy_and_motion": "O 100%"}, {"frequency_cm-1": 306, "symmetry": "T1u", "allowed_in": "infrared", "gruneisen_parameter": 1.32, "slope_cm-1_per_GPa": 2.2, "kinetic_energy_and_motion": "O 47%, Nb 45%"}, {"frequency_cm-1": 439, "symmetry": "T1u", "allowed_in": "infrared", "gruneisen_parameter": 2.11, "slope_cm-1_per_GPa": 5.0, "kinetic_energy_and_motion": "Al 83%; stretches Al–O"}, {"frequency_cm-1": 463, "symmetry": "T2g", "allowed_in": "Raman", "gruneisen_parameter": 0.75, "slope_cm-1_per_GPa": 1.9, "kinetic_energy_and_motion": "O 100%"}, {"frequency_cm-1": 551, "symmetry": "Eg", "allowed_in": "Raman", "gruneisen_parameter": 2.56, "slope_cm-1_per_GPa": 7.6, "kinetic_energy_and_motion": "O 100%; stretches Nb–O and Al–O"}, {"frequency_cm-1": 636, "symmetry": "T1u", "allowed_in": "infrared", "gruneisen_parameter": 1.85, "slope_cm-1_per_GPa": 6.3, "kinetic_energy_and_motion": "O 96%; stretches Nb–O"}, {"frequency_cm-1": 848, "symmetry": "A1g", "allowed_in": "Raman", "gruneisen_parameter": 1.38, "slope_cm-1_per_GPa": 6.3, "kinetic_energy_and_motion": "O 100%; stretches Nb–O and Al–O"}], "bulk_modulus_GPa": 185}, "ground_state": {"method": "r²SCAN", "program": "dft", "energy_above_hull_meV_per_atom": 0, "magnetic_order": "none"}, "notes_on_the_results": {"notes": ["A separate calculation of its harmonic spectrum, by frozen waves, found no imaginary mode at its own wavevectors."]}, "run_times": {"this_property": ["r²SCAN relaxation in a fixed cell, 3 runs (10 atoms, 7×7×7 k-mesh): from 10 s (2 steps) to 14 s (3 steps) on 4 vCPUs (AMD EPYC), summing to 37 s.", "r²SCAN DFPT Γ-point phonons with their ground state, 3 runs (10 atoms, 4×4×4 k-mesh): 22 to 23 s each on 4 vCPUs (AMD EPYC), summing to 68 s.", "Together these used 7.0 vCPU-minutes."]}}